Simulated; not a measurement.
{"formula": "BaAuSb", "space_group": "I4_1md", "property": "orbital make-up of the electronic states", "method": {"name": "r²SCAN+rVV10, with Löwdin's projections of the states", "program": "our DFT code", "known_error": "In our tests on 61 crystals, our DFT code and VASP agreed within 0.05 eV on a centre and 1 point on a share nine times in ten, but another choice of orbitals often changes a share by 10 to 60% of itself, and typically moves a centre by 0.1 eV, or by 0.3 for an early metal's d and 0.7 for a metal's p."}, "notes": ["Our DFT code projects the states on free atoms' orbitals, made orthogonal by Löwdin's method, and our own script averages over energy, so counts and shares are approximate.", "A shell's centre is the mean energy of the middle 80% of its filled states, over all its element's atoms, and its marks are the means around their 10% and 90% points. Its count includes its share of the bonds, so a formally empty shell has one too.", "Energies are from the Fermi level, and states are counted down to −12 eV, or −17 for Ba 5p, Sb 5s and Sb 5p. A shell may have gaps between its marks, so its centre is a mean and needn't be a level. Weight in a distant band can pull a mark far out, and the centre too.", "Densities of states are of both spins, and are converged to about 5%, except beside narrow peaks and in dips. Those at the Fermi level are averaged over about 0.1 eV, so beside a steep edge they take in its tail.", "The rest of the states lies in shells that aren't named, such as most elements' outer s, or in no orbital, as between the atoms. Most metals' empty p shells aren't projected on, so their neighbours' counts and shares take in part of that weight.", "The empty d shell of Ba is projected on for the shares, and not for the counts.", "The d shell of Ba is wide enough to take in part of the neighbours' states, so its weight at the Fermi level can be too high.", "These states are calculated without spin–orbit coupling, which would split Au 5d, Ba 5p and Sb 5p."], "caution": "The crystal's structure or ground state is in some doubt; see the notes after the results.", "values": {"filled_shells": {"Ba 5p": {"electrons_per_atom": 6.0, "centre_eV": -13.9, "lower_mark_eV": -14.1, "upper_mark_eV": -13.5}, "Au 5d": {"electrons_per_atom": 9.8, "centre_eV": -4.85, "lower_mark_eV": -5.6, "upper_mark_eV": -3.8}, "Sb 5s": {"electrons_per_atom": 1.8, "centre_eV": -9.44, "lower_mark_eV": -10.3, "upper_mark_eV": -4.7}, "Sb 5p": {"electrons_per_atom": 4.4, "centre_eV": -2.55, "lower_mark_eV": -5.7, "upper_mark_eV": -0.7}}, "states_at_the_fermi_level_per_eV_per_atom": 0.034, "mean_states_per_eV_per_atom_in_ranges_from_the_fermi_level": {"−1.5 to 0 eV": 0.44, "−0.3 to 0 eV": 0.14, "0 to 0.3 eV": 0.12, "0 to 1.5 eV": 0.41}, "shares_at_the_fermi_level_percent": {"Sb 5p": 58, "Ba 5d": 21, "Au 5d": 14, "Sb 5s": 1, "the rest": 5}, "states_at_the_fermi_level_per_eV_per_atom_of_its_element": {"Ba 5d": 0.022, "Au 5d": 0.015, "Sb 5s": 0.001, "Sb 5p": 0.059}}, "structure": {"cell": {"a": 4.732, "c": 16.462}, "sites": [["Ba", "4a", 0, 0, 0], ["Au", "4a", 0, 0, 0.4159], ["Sb", "4a", 0, 0, 0.5832]], "relaxed_in": "r²SCAN+rVV10", "starting_structure": "a calculated one from the Alexandria database"}, "ground_state": {"method": "r²SCAN+rVV10", "program": "our DFT code", "energy_above_hull_meV_per_atom": 47, "magnetic_order": "none"}, "notes_on_the_results": {"notes": ["Within 1.5 eV of the Fermi level the density of states, per eV and atom and averaged over about 0.1 eV, is highest (0.75) at the lower end of that range. Within 1.5 eV of the Fermi level it is lowest (0.023) at +0.05 eV.", "The remaining notes are on the crystal's structure and ground state.", "The crystal lies 47 meV per atom above another structure of this formula, a measured one (COD 2200818) in space group P6_3/mmc.", "The ground state's bands, in r²SCAN+rVV10, touch or overlap only slightly, and that functional can close a real gap."]}, "run_times": {"this_property": ["Our DFT code, r²SCAN+rVV10 single point with density of states, 2 runs (6 atoms, 8×8×8 k-mesh, 15×15×15 k-mesh for the density of states): 19 to 21 s each on 16 vCPUs (AMD EPYC).", "Of these, the runs added for the analysis of the shells (methods run: r²SCAN+rVV10) used 5.1 vCPU-minutes.", "Of these, the runs added for the analysis of the Fermi level (methods run: r²SCAN+rVV10) used 5.6 vCPU-minutes.", "A calculation may also rest on runs that weren't added for it."]}}